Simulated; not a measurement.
{"formula": "Ca2V(HPO4)2(PO4)·H2O", "space_group": "C2/c", "property": "electric field gradients and quadrupole couplings", "method": {"name": "r²SCAN+U (U = 1 eV on V)", "program": "dft", "known_error": "In our tests on 74 crystals, none a known magnet or with a U, 83 quadrupole couplings lay typically 10% from the measured ones, but small ones can be far off, and in four salts with nearly degenerate d orbitals Fe's Mössbauer splittings were mostly 1.6 to 3 times too large."}, "notes": ["The gradients are for atoms at rest. Vzz is the tensor's principal value of largest size. A coupling is the size of eQVzz/h, for the isotope's tabulated quadrupole moment Q (Stone, IAEA, INDC(NDS)-0833, 2021). A site's number counts its element's sites in the structure's order.", "The gradients are those of the magnetic state, whose order, uneven filling of the orbitals or slight distortion can give a site a gradient or an asymmetry that the structure's symmetry forbids. Where it makes a site's atoms differ, the largest is given. An NQR line leaves out the hyperfine field of that order, which would split it.", "Our tests had no ²H. Where water or a CH₃, NH₃ or NH₄ group turns, a measured coupling is an average, and can be far smaller.", "The remaining notes are on the crystal's structure and ground state.", "In our tests on oxides, the gap in r²SCAN with a U missed measured ones by 0.5 eV on average, and was about as often too wide as too narrow.", "r²SCAN+U can choose the wrong magnetic order, or give one to a crystal that really has none."], "caution": "Some of these results are doubtful; see the notes after them.", "structure": {"cell": {"a": 7.499, "b": 15.507, "c": 9.109, "beta": 113.15}, "sites": [["Ca", "8f", 0.2277, 0.0089, 0.937], ["V", "4c", 0.25, 0.25, 0], ["H", "8f", 0.0785, 0.1362, 0.2115], ["H", "8f", 0.1156, 0.3052, 0.4521], ["P", "4e", 0, 0.6035, 0.25], ["P", "8f", 0.1714, 0.1515, 0.6507], ["O", "4e", 0, 0.0998, 0.25], ["O", "8f", 0.0396, 0.2238, 0.5524], ["O", "8f", 0.0357, 0.452, 0.6272], ["O", "8f", 0.0874, 0.0606, 0.6194], ["O", "8f", 0.1571, 0.3558, 0.4083], ["O", "8f", 0.1869, 0.3433, 0.8416], ["O", "8f", 0.2524, 0.334, 0.1683]], "relaxed_in": "r²SCAN+U (U = 1 eV on V)", "starting_structure": "a measured one from the Crystallography Open Database"}, "values": {"sites": {"Ca": {"Vzz_1e21_V_per_m2": -5.23, "asymmetry": 0.25, "isotope": "43Ca", "quadrupole_coupling_size_MHz": 5.16, "highest_NQR_line_MHz": 1.1}, "V": {"Vzz_1e21_V_per_m2": -8.1, "asymmetry": 0.6, "Vzz_axis": "towards a neighbouring O", "isotope": "51V", "quadrupole_coupling_size_MHz": 10.2, "highest_NQR_line_MHz": 2.1}, "H1": {"Vzz_1e21_V_per_m2": 3.7, "asymmetry": 0.11, "isotope": "2H", "quadrupole_coupling_size_MHz": 0.256, "highest_NQR_line_MHz": 0.199}, "H2": {"Vzz_1e21_V_per_m2": 3.27, "asymmetry": 0.09, "isotope": "2H", "quadrupole_coupling_size_MHz": 0.226, "highest_NQR_line_MHz": 0.175}, "P1": {"Vzz_1e21_V_per_m2": -2.08, "asymmetry": 0.62}, "P2": {"Vzz_1e21_V_per_m2": 2.82, "asymmetry": 0.54}, "O1": {"Vzz_1e21_V_per_m2": -13.8, "asymmetry": 0.85, "isotope": "17O", "quadrupole_coupling_size_MHz": 8.54, "highest_NQR_line_MHz": 2.31}, "O2": {"Vzz_1e21_V_per_m2": 9.09, "asymmetry": 0.48, "isotope": "17O", "quadrupole_coupling_size_MHz": 5.63, "highest_NQR_line_MHz": 1.62}, "O3": {"Vzz_1e21_V_per_m2": 7.4, "asymmetry": 0.31, "isotope": "17O", "quadrupole_coupling_size_MHz": 4.58, "highest_NQR_line_MHz": 1.35}, "O4": {"Vzz_1e21_V_per_m2": 7.86, "asymmetry": 0.13, "isotope": "17O", "quadrupole_coupling_size_MHz": 4.87, "highest_NQR_line_MHz": 1.46}, "O5": {"Vzz_1e21_V_per_m2": 12.9, "asymmetry": 0.74, "isotope": "17O", "quadrupole_coupling_size_MHz": 7.95, "highest_NQR_line_MHz": 2.2}, "O6": {"Vzz_1e21_V_per_m2": 8.43, "asymmetry": 0.18, "isotope": "17O", "quadrupole_coupling_size_MHz": 5.22, "highest_NQR_line_MHz": 1.56}, "O7": {"Vzz_1e21_V_per_m2": 9.63, "asymmetry": 0.24, "isotope": "17O", "quadrupole_coupling_size_MHz": 5.96, "highest_NQR_line_MHz": 1.77}}}, "ground_state": {"method": "r²SCAN+U", "program": "dft", "energy_above_hull_meV_per_atom": 6, "magnetic_order": "ferromagnetic", "kind_of_order_is_decided_in_this_method": false}, "notes_on_the_results": {"notes": ["By Löwdin's projections, V's d orbitals hold 3.16 electrons, and dxy + dx²−y² − (dxz + dyz)/2 − dz² is −0.72, with z along the axis of Vzz. These counts move charge from anions to cations, so they compare only between sites with like neighbours, and to about 0.03 electron. A positive imbalance makes Vzz more positive, but uneven p orbitals, which aren't counted, often outweigh it.", "Where the asymmetry is near 1, Vzz's sign and axis say little.", "The remaining notes are on the crystal's structure and ground state.", "The magnetic order is undecided, since the lowest states are too close to rank with confidence.", "The electrons with a U may settle in several states, and this is the lowest that a search found in this cell."]}, "run_times": {"this_property": ["r²SCAN+U single point with electric field gradients (46 atoms, 80 k-points, spin-polarised): 74 s on 16 vCPUs (AMD EPYC).", "r²SCAN+U single point (46 atoms, 80 k-points, spin-polarised): 82 s on 16 vCPUs (AMD EPYC).", "Together these used 42 vCPU-minutes."]}}